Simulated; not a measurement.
{"formula": "W2Ir3Ga", "space_group": "P4/mmm", "property": "Mössbauer parameters", "of": {"nucleus": "193Ir"}, "method": {"name": "r²SCAN", "program": "dft", "known_error": "These runs use's own PAW data, which differ from the ground state's."}, "notes": ["Spin–orbit coupling is left out, which can move the gradients at and beside W and Ir. In our tests it moved some heavy elements' by next to nothing, and Bi's in Bi₂Se₃ by over half."], "structure": {"cell": {"a": 2.801, "c": 11.108}, "sites": [["W", "2g", 0, 0, 0.1739], ["Ir", "1c", 0.5, 0.5, 0], ["Ir", "2h", 0.5, 0.5, 0.3431], ["Ga", "1b", 0, 0, 0.5]], "relaxed_in": "r²SCAN", "starting_structure": "a calculated one from the Alexandria database"}, "values": {"sites": {"Ir1": {"isomer_shift_mm_per_s": 0.73, "quadrupole_splitting_mm_per_s": -1.13, "Vzz_1e21_V_per_m2": -7.31, "asymmetry": 0, "Vzz_axis": "along c"}, "Ir2": {"isomer_shift_mm_per_s": 0.18, "quadrupole_splitting_mm_per_s": 2.31, "Vzz_1e21_V_per_m2": 15.0, "asymmetry": 0, "Vzz_axis": "along c"}}, "mean_isomer_shift_mm_per_s": 0.37}, "ground_state": {"method": "r²SCAN", "program": "dft", "energy_above_hull_meV_per_atom": 12, "magnetic_order": "none"}, "notes_on_the_results": {"notes": ["The parameters are for atoms at rest. Velocities are for the γ ray of 73 keV. The splitting has the sign of eQVzz, for the ground level's tabulated quadrupole moment Q of +751 mb (Stone, IAEA, INDC(NDS)-0833, 2021). A site's number counts its element's sites in the structure's order.", "By Löwdin's projections in the DFT code, Ir1's d orbitals hold 7.87 electrons, and dxy + dx²−y² − (dxz + dyz)/2 − dz² is +0.02, with z along the axis of Vzz; Ir2's d orbitals hold 8.01 electrons, and dxy + dx²−y² − (dxz + dyz)/2 − dz² is −0.03, with z along the axis of Vzz. These counts move charge from anions to cations, so they compare only between sites with like neighbours, and to about 0.03 electron. A positive imbalance makes Vzz more positive, but uneven p orbitals, which aren't counted, often outweigh it.", "The isomer shift is against Ir metal, from the density at the nucleus by a straight line that is fitted to the measured shifts of 7 sites. So few sites make the known error itself unsure, and five of them are complex ions, which we calculated in salts of our own choice."]}, "run_times": {"this_property": ["r²SCAN single point with electric field gradients (6 atoms, 4,410 k-points): 56 s on 4 vCPUs (Intel Xeon).", "r²SCAN single point with electric field gradients on a coarser k-mesh as a check (6 atoms, 2,048 k-points): 35 s on 4 vCPUs (Intel Xeon).", "r²SCAN single point (6 atoms, 972 k-points): 17 s on 4 vCPUs (AMD EPYC).", "Together these used 7.2 vCPU-minutes."]}}